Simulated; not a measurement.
{"formula": "CuSnAsS4", "space_group": "Imma", "property": "refractive index and optical absorption", "method": {"name": "r²SCAN by independent particles, moved to HSE06's gap, without excitons, local fields, phonons or spin–orbit coupling", "program": "dft", "known_error": "In our tests on 54 crystals with direct gaps over 1.2 eV, it missed the refractive index measured below the gap by 3% on average, while Abbe numbers were about a quarter too high, and absorption near the edge was often only half the measured."}, "notes": ["The onsets share the error of HSE06's gap. In our tests on 80 compounds of Cu or Ag, HSE06 missed the measured gap by 0.35 eV on average, and was usually too narrow.", "The remaining notes are on the crystal's structure and ground state.", "r²SCAN puts Cu's and Ag's filled d levels too high, so such a compound's gap is typically 0.6 to 1.1 eV too narrow, and can close."], "structure": {"cell": {"a": 7.319, "b": 7.501, "c": 10.314}, "sites": [["Cu", "4e", 0, 0.25, 0.634], ["Sn", "4a", 0, 0, 0], ["As", "4c", 0.25, 0.25, 0.25], ["S", "8h", 0, 0.0071, 0.2481], ["S", "8i", 0.2452, 0.25, 0.9989]], "relaxed_in": "r²SCAN", "starting_structure": "a calculated one from the Alexandria database"}, "values": {"refractive_index_at_long_wavelengths": 3.37, "electronic_permittivity": 11.3, "refractive_index_at_589_nm": 4.06, "refractive_index_at_589_nm_by_polarisation": {"along a": 4.19, "along b": 3.97, "along c": 4.03}, "birefringence_at_long_wavelengths": 0.005, "birefringence_at_589_nm": 0.22, "abbe_number": null, "onset_of_direct_absorption_at_1_per_μm_eV": 1.51, "onset_above_band_gap_eV": 0.85, "onset_of_direct_absorption_at_10_per_μm_eV": 2.14, "direct_absorption_at_589_nm_per_μm": 9.5, "efficiency_of_an_ideal_solar_cell_0.5_μm_thick_by_direct_absorption_percent": 9.8}, "ground_state": {"method": "r²SCAN", "program": "dft", "energy_above_hull_meV_per_atom": 60, "magnetic_order": "none"}, "notes_on_the_results": {"notes": ["Every transition is moved up by 0.62 eV, which makes the least direct gap 1.31 eV, as in HSE06. The band gap in HSE06 is 0.66 eV, and without phonons nothing is absorbed between the two.", "The transition across r²SCAN's least direct gap, at Γ, is forbidden or nearly so: its Kane energy 2|p|²/m is under 0.01 eV. The first transition at that point whose mean Kane energy is 1 eV or more lies 0.30 eV higher.", "The polarisations' onsets lie close together: their spread, from where one reaches 1 per μm to where all do, is 0.04 eV.", "Up to 8 eV, the mean ε₂, smoothed, has peaks of 8.0 at 2.3 eV, 17 at 3.7 eV and 16 at 4.5 eV.", "Light of 589 nm lies above the direct gap, so the index there is the real part of a complex one, which we haven't tested and which can change fast with the wavelength. The mean index doesn't rise from 656 nm to 486, where it is 3.95 and 3.24, so it has no Abbe number.", "Sunlight (AM1.5G) offers 61.1 mA/cm² above the band gap of 0.66 eV, of which a film 500 nm thick on a mirror, with no reflection at its front, absorbs 29.1 by direct transitions. With only the radiative loss of a perfect absorber with that gap, a film's efficiency would be 9.8%. With so indirect a gap a real film also absorbs with a phonon's help, as silicon does, and could be far more efficient."]}, "run_times": {"this_property": ["HSE06 single point with band energies (14 atoms, 4×4×4 k-mesh, bands at 1 k-point): 57 s on 16 vCPUs (AMD EPYC).", "HSE06 single point (14 atoms, 4×4×4 k-mesh): 83 s on 16 vCPUs (AMD EPYC).", "r²SCAN single point with independent-particle optics, 2 runs (14 atoms, 5×5×5 k-mesh): 24 s (1 k-point for the optics, 20 empty bands) and 9.1 min (55 empty bands) on 4 vCPUs (AMD EPYC).", "Together these used 75 vCPU-minutes."]}}